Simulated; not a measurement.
{"formula": "Ba3ZnSb2O9", "space_group": "P6_3/mmc", "property": "the electronic and static permittivities, Born charges and optical vibrations at Γ", "method": {"name": "the dielectric response, starting from the crystal as relaxed in HSE06", "program": "our DFT code", "run_in": "HSE06", "by_quantity": ["birefringence: HSE06, of the electrons alone, at long wavelengths; in size", "refractive index: HSE06, of the electrons alone, at long wavelengths"], "in_general": "Perturbation theory gives the electronic permittivity and, except in most magnets, the Born charges. Where it can't take the ground state's functional, another stands in. Harmonic vibrations give the ions' part. Against measurements, r²SCAN's electronic permittivity was typically 5% off (HSE06's 2%), at worst 31% high or 66% low, and the top frequency 3%. Across 120 crystals, r²SCAN's static permittivity was typically 4% off below 20, and 21% above. Our DFT code gives the electrons' response and force constants. A repeat uses VASP. Our own scripts take slopes where runs give only forces or Berry phases, impose symmetry and sum rules, find the modes, and apply Gonze and Lee's formulas.", "caveats": ["Our DFT code calculated the response to a field and the vibrations at Γ by perturbation theory in HSE06, for the relaxed crystal. The force constants come from a coarser k-mesh than usual, and are corrected by the change that r²SCAN shows between the two. The field's k-mesh was a little too coarse. So the response is corrected by two thirds of the change that r²SCAN shows from that mesh to a converged one, since HSE06's electronic permittivity changed by about that share in our tests.", "Those differ slightly, which adds to the error of any difference between the runs, and can by itself fail a check."]}, "caution": "Some of these results are doubtful; see the notes after them.", "values": {"electronic_permittivity": 3.74, "static_permittivity": 22.8, "refractive_index": 1.935, "birefringence": 0.032, "lowest_optical_vibration_at_Γ_in_cm⁻¹": 9, "highest_vibration_at_Γ_without_the_longitudinal_shift_in_cm⁻¹": 775, "highest_vibration_at_Γ_with_the_longitudinal_shift_in_cm⁻¹": 775}, "structure": {"cell": {"a": 5.863, "c": 14.498}, "sites": [["Ba", "2b", 0, 0, 0.25], ["Ba", "4f", "1/3", "2/3", 0.0872], ["Zn", "2a", 0, 0, 0], ["Sb", "4f", "1/3", "2/3", 0.6521], ["O", "6h", 0.5194, 0.0388, 0.25], ["O", "12k", 0.1701, 0.3402, 0.5846]], "relaxed_in": "HSE06", "starting_structure": "a measured one from the Crystallography Open Database"}, "notes_on_the_results": {"notes": ["Our DFT code calculated the response to a field and the vibrations at Γ by perturbation theory in HSE06, for the relaxed crystal. The force constants come from a coarser k-mesh than usual, and are corrected by the change that r²SCAN shows between the two. The field's k-mesh was a little too coarse. So the response is corrected by two thirds of the change that r²SCAN shows from that mesh to a converged one, since HSE06's electronic permittivity changed by about that share in our tests. Uncorrected, its mean is 3.72.", "Electronic permittivity ε∞, with the ions held: 3.70 in the plane of a and b and 3.83 along c, with a mean of 3.74. Well below the gap and above the vibrations, the mean gives a refractive index of 1.935, and the birefringence is 0.032, with the higher index for a field along c.", "Born charges in e, as means over directions: Ba1 +2.73, Ba2 +2.81, Zn +2.84, Sb +4.20 (principal values +3.87, +3.87 and +4.85), O1 −2.12 (principal values −2.52, −2.08 and −1.76), O2 −2.20 (principal values −2.87, −1.87 and −1.86).", "Static permittivity, with the ions free and the cell held: 21.0 in the plane of a and b and 26.4 along c, with a mean of 22.8. Of the 19.0 that the ions add to the mean, 4.97 comes from the vibration at 111 cm⁻¹ (kinetic energy 57% Ba, 19% O and 17% Sb), 4.20 from that at 87 cm⁻¹ (55% Ba, 21% Sb and 19% O) and 2.60 from that at 96 cm⁻¹ (88% Ba). The lowest vibration that adds 0.1 or more is at 83 cm⁻¹ (87% Ba), and adds 0.70. The polar vibrations' mean frequency, weighted by what each adds and taken over inverse squares, is 114 cm⁻¹.", "Optical vibrations at Γ, without the longitudinal shift, run from 9 to 775 cm⁻¹, and number 87. The lowest one's kinetic energy is 67% O, 22% Sb and 11% Ba, and the highest one's 94% O. With the field that a long polar wave brings, the polar vibrations reach 746 cm⁻¹ at most, so the highest frequency is still the 775 of one that isn't polar.", "The lowest frequency is too near zero to tell whether the crystal would distort, since for such a vibration a real one under 20 cm⁻¹ can't be told from an imaginary one."], "on_the_method": {"caveats": ["The lowest frequency is too near zero to tell whether the crystal would distort, since for such a vibration a real one under 20 cm⁻¹ can't be told from an imaginary one."]}}, "run_times": {"this_calculation": ["Our DFT code, HSE06 DFPT Γ-point phonons with their ground state (30 atoms, 18 k-points): 4.1 min on 32 vCPUs (AMD EPYC).", "Our DFT code, r²SCAN DFPT Γ-point phonons with their ground state, 2 runs (30 atoms): 36 s (18 k-points) and 1.8 min (32 k-points) on 16 vCPUs (AMD EPYC).", "Our DFT code, HSE06 single point (30 atoms, 9 k-points): 10 s on 16 vCPUs (AMD EPYC).", "Our DFT code, HSE06 DFPT permittivity and Born charges with their ground state (30 atoms, 9 k-points): 7.2 min on 16 vCPUs (Intel Xeon).", "Our DFT code, r²SCAN DFPT permittivity and Born charges with their ground state (30 atoms, 9 k-points): 60 s on 16 vCPUs (Intel Xeon).", "Our DFT code, r²SCAN DFPT permittivity and Born charges with their ground state (30 atoms, 32 k-points, 32-point k-mesh for the density and further k-points of its own for the field's response): 24 s on 16 vCPUs (AMD EPYC).", "Together these used 5.2 vCPU-hours."]}}